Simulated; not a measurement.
{"formula": "CsHg2Br4", "space_group": "P1", "property": "relaxed structure and formation energy", "method": {"name": "r²SCAN+rVV10", "program": "dft"}, "notes": ["The values with spin–orbit coupling rest on a further run, with no atom moved. All the others leave it out.", "The hull is built from a list of measured and predicted phases of these elements, in the same method. Most of those were relaxed by a learned potential and then loosely by DFT, which in a few left the potential's cell as it was.", "A label such as Cs1 counts that element's sites, in the structure's order.", "The formation energy is relative to bcc Cs, solid Hg and solid Br₂.", "The gap of a halide in r²SCAN+rVV10 is typically 25 to 35% too narrow, by our tests."], "caution": "Some of these results are doubtful; see the notes after them.", "structure": {"cell": {"a": 7.955, "b": 7.756, "c": 9.705, "alpha": 80.38, "beta": 106, "gamma": 116.54}, "sites": [["Cs", "1a", 0, 0, 0], ["Cs", "1a", 0.2002, 0.7077, 0.6281], ["Hg", "1a", 0.5202, 0.4156, 0.5148], ["Hg", "1a", 0.5763, 0.2486, 0.8918], ["Hg", "1a", 0.5796, 0.8979, 0.2879], ["Hg", "1a", 0.6763, 0.4279, 0.1236], ["Br", "1a", 0.2385, 0.1935, 0.6913], ["Br", "1a", 0.2627, 0.6181, 0.2916], ["Br", "1a", 0.3786, 0.1623, 0.3282], ["Br", "1a", 0.4888, 0.8528, 0.9746], ["Br", "1a", 0.7807, 0.2559, 0.7086], ["Br", "1a", 0.6819, 0.7271, 0.6457], ["Br", "1a", 0.8907, 0.1891, 0.3211], ["Br", "1a", 0.8269, 0.6807, 0.3155]], "relaxed_in": "r²SCAN+rVV10", "before_relaxation": {"source": "a calculated one from the Alexandria database", "space_group": "P1", "cell": {"a": 8.284, "b": 8.519, "c": 10.171, "alpha": 92.72, "beta": 106.66, "gamma": 113.58}, "sites": [["Cs", "1a", 0, 0, 0], ["Cs", "1a", 0.2126, 0.6874, 0.6204], ["Hg", "1a", 0.4953, 0.2794, 0.4828], ["Hg", "1a", 0.541, 0.434, 0.8821], ["Hg", "1a", 0.5781, 0.8747, 0.2484], ["Hg", "1a", 0.6916, 0.3973, 0.1395], ["Br", "1a", 0.1695, 0.2954, 0.7641], ["Br", "1a", 0.2853, 0.8583, 0.2955], ["Br", "1a", 0.3378, 0.3862, 0.2827], ["Br", "1a", 0.5196, 0.9332, 0.9825], ["Br", "1a", 0.5806, 0.1474, 0.6915], ["Br", "1a", 0.6706, 0.6384, 0.7049], ["Br", "1a", 0.8127, 0.2961, 0.3746], ["Br", "1a", 0.8633, 0.8127, 0.3259]]}}, "values": {"formation_energy_eV_per_atom": -0.934, "energy_above_hull_meV_per_atom": 54, "cohesive_energy_eV_per_atom": 2.1, "band_gap_eV": 2.35, "gap_is_direct": false, "least_direct_gap_eV": 2.61, "density_g_per_cm3": 5.51, "volume_Å3_per_atom": 36.73, "magnetic_order": "none", "formation_energy_with_spin_orbit_eV_per_atom": -0.931, "band_gap_with_spin_orbit_eV": 2.34, "least_direct_gap_with_spin_orbit_eV": 2.58, "dimensions_of_bonding": 3, "is_polar": true, "nearest_neighbours_Å": {"Hg–Br": 2.48, "Hg–Hg": 2.59, "Cs–Br": 3.54}, "neighbours": {"Cs1": "7 Br at 3.65 to 4.10 Å [2 more Br at 4.54 to 4.59 Å]", "Cs2": "9 Br at 3.54 to 4.24 Å [2 more Br at 4.65 to 4.71 Å]", "Hg1": "6 Br (2 at 2.54 to 2.55 and 4 at 2.93 to 3.27 Å, the nearest two 165° apart)", "Hg2": "1 Hg at 2.59 Å and 3 Br (1 at 2.70, 1 at 2.75 and 1 at 2.85 Å) [HgBr₃, with angles of 92, 97 and 98°]", "Hg3": "5 Br (2 at 2.48 to 2.49 and 3 at 2.97 to 3.23 Å, the nearest two 171° apart) [1 more Br at 3.51 Å]", "Hg4": "3 Br (1 at 2.58, 1 at 3.14 and 1 at 3.27 Å) and 1 Hg at 2.59 Å [HgBr₃, with angles of 77, 86 and 90°]", "Br1": "2 Hg at 2.75 and 2.93 Å (80° apart) and 3 Cs (1 at 3.73, 1 at 3.78 and 1 at 4.07 Å)", "Br2": "2 Hg at 2.49 and 3.26 Å (85° apart) and 1 Cs at 3.65 Å", "Br3": "3 Hg (1 at 2.55, 1 at 3.23 and 1 at 3.27 Å) and 2 Cs at 3.67 and 4.16 Å", "Br4 and Br5": "2 Hg at 2.70 to 2.97 Å (80 to 96° apart) and 2 Cs at 3.54 to 3.75 Å", "Br6": "1 Hg at 2.54 Å and 3 Cs (1 at 3.72, 1 at 3.94 and 1 at 4.24 Å)", "Br7": "2 Hg at 2.48 and 3.14 Å (89° apart) and 1 Cs at 4.10 Å", "Br8": "3 Hg (1 at 2.58, 1 at 3.05 and 1 at 3.27 Å) and 2 Cs at 3.57 and 3.76 Å"}, "lowest_mixture_of_other_formulas": [{"formula": "CsHgBr3", "space_group": "C2/c", "share_of_atoms": 0.714, "formation_energy_eV_per_atom": -1.186, "structure_is_from": "the Materials Project"}, {"formula": "HgBr", "space_group": "I4/mmm", "share_of_atoms": 0.286, "formation_energy_eV_per_atom": -0.492, "structure_is_from": "the Materials Project"}], "energy_above_that_mixture_meV_per_atom": 54}, "notes_on_the_results": {"notes": ["DFT reaches this structure both by itself and after a learned potential has taken the relaxation's first steps. No distortion of lower symmetry was looked for, except any that an order of spins or orbitals brings, so the crystal may be unstable against one.", "The crystal's relaxation moved far from the starting structure.", "Through its 3 to 6 Br, each Hg shares edges with 1 to 3 Hg, and corners with 1 to 3 Hg (Hg–Br–Hg 96 to 125°). That count leaves out Cs.", "No moments survive from a start with parallel spins.", "The band gap is indirect, from the zone-boundary point k = (0, 0.5, 0.5) to Γ. The least direct gap lies at the zone-boundary point k = (0, 0, 0.5). Here k is in the reciprocal axes of the conventional cell."], "on_the_method": {"known_error": "On compounds with a large volume per atom in our tests, it missed measured formation enthalpies by 0.06 eV per atom and volumes by 1.7% on average. Its competing phases and elements may have used any of our builds. Put on one zero, their energies agreed within 0.13 meV per atom in nine of ten, but about one magnetic run in fifty ended in another state."}}, "run_times": {"relaxation_and_ground_state": ["The learned potential PET-MAD, first guess at the structure, which DFT may not use (14 atoms): 24 s on 4 vCPUs (AMD EPYC).", "r²SCAN+rVV10 single point, 3 runs (14 atoms, 18 k-points): from 22 s to 42 s (spin-polarised) on 4 vCPUs (Intel Xeon), summing to 1.8 min.", "r²SCAN+rVV10 relaxation, 3 runs (14 atoms): from 13 s (18 k-points, 2 steps) to 3.3 min (12 k-points, 13 steps) on 4 vCPUs, summing to 5.1 min.", "r²SCAN+rVV10 relaxation, 2 runs (14 atoms, 2 steps): 3 s (18 k-points) and 4 s (80 k-points) on one H100 GPU.", "r²SCAN+rVV10 single point with band energies, 2 runs (14 atoms, 18 k-points): 55 s (bands at 36 k-points) and 2.2 min (bands at 106 k-points) on 4 vCPUs.", "r²SCAN+rVV10+SOC single point with band energies (14 atoms, 18 k-points, bands at 13 k-points): 19 s on 16 vCPUs (AMD EPYC).", "Together these used 47 vCPU-minutes and 7 s of an H100."]}}